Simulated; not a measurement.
{"formula": "Fe2TaAl", "space_group": "Fm-3m", "property": "large polarons", "method": {"name": "r²SCAN, by Fröhlich's model and Feynman's solution of it, from the band masses, the Born charges and the vibrations at Γ", "program": "dft", "known_error": "In our tests on six simple semiconductors and halides, the electrons' coupling lay within 20% of the value that follows from measurements in five (listed by Devreese, arXiv:cond-mat/0004497) and was half of it in CuCl (whose measured phonon we took from memory), and holes, edges of d or f bands and compounds of Pb, Bi or Po weren't tested."}, "notes": ["Spin–orbit coupling is left out. Where an edge is made of the levels of Ta, other than s levels, it can change that carrier's mass severalfold, and the other values change with the mass.", "Masses are in electron masses, at the polar phonons' energy from each band edge, and α is the Fröhlich coupling. The model leaves out short-range forces, which can trap a carrier whatever its α.", "The remaining notes are on the crystal's structure and ground state.", "In an intermetallic compound, boride, carbide or silicide of a transition metal, the gap in r²SCAN can be too wide as well as too narrow."], "caution": "Some of these results are doubtful; see the notes after them.", "values": {"electron_frohlich_coupling": 0.299, "electron_polaron_binding_meV": 12, "electron_polaron_mass_m_e": null, "hole_frohlich_coupling": 0.25, "hole_polaron_binding_meV": 10, "hole_polaron_mass_m_e": 0.85, "mean_longitudinal_polar_phonon_meV": 41}, "structure": {"cell": {"a": 5.865}, "sites": [["Fe", "8c", 0.25, 0.25, 0.25], ["Ta", "4a", 0, 0, 0], ["Al", "4b", 0.5, 0.5, 0.5]], "relaxed_in": "r²SCAN", "starting_structure": "a calculated one from the Open Quantum Materials Database"}, "ground_state": {"method": "r²SCAN", "program": "dft", "energy_above_hull_meV_per_atom": 0, "magnetic_order": "none"}, "notes_on_the_results": {"notes": ["ε∞ is 27.43 and ε₀ is 48.8, and 1/ε∞ − 1/ε₀, as a mean over directions, is 0.0160. The longitudinal polar modes that screen most lie between 33 and 49 meV.", "Electrons, at X: the conductivity mass is 0.93, and α uses ⟨√m⟩² = 1.1. Summed over the polar modes, α is 0.30, and with a mean phonon of 41 meV the length √(ħ/2mω) is 9.4 Å. The polaron is bound by 12.4 meV, and its mass is 1.0. With the band's anisotropy, the coupling adds to the polaron's mass, to first order, as α = 0.44 would in a round band. By direction and band, the masses run from about 0.40 to 44 or more, so one mass stands for them only roughly. Many carriers would lie further from the edge than the band was followed, so the conductivity mass and the polaron's mass are rough. At Γ the conduction bands are within 0.05 eV of this edge, which a parabola with that conductivity mass wouldn't be, so the electrons' values are rough. By another interpolation of the bands, summed over the whole zone with any other valleys, the conductivity mass is about 1.1 instead, so the polaron's mass counts as no value.", "Holes, at Γ: the conductivity mass is 0.82, and α uses ⟨√m⟩² = 0.74, over 3 bands. Summed over the polar modes, α is 0.25, and with a mean phonon of 41 meV the length √(ħ/2mω) is 11.2 Å. The polaron is bound by 10.3 meV, and its mass is 0.85.", "Each band within 0.12 eV of an edge is calculated out to 0.4 Å⁻¹ from it, and interpolated smoothly between the calculated directions. The conductivity mass is from the carriers' mean squared speed in those bands, by Boltzmann's weights. Their kT is set to two fifths of the phonons' energy, so that a parabolic band's current would be carried at that energy.", "For the coupling and the range of masses, a band is taken as a parabola in each direction, which understates α and the polaron's mass where it flattens further out. Where it doesn't reach the phonons' energy, the parabola is fitted where it comes nearest to that, and is rough. In the coupling, a split-off band counts by its Boltzmann factor at 300 K, or is left out if it's over 0.04 eV away and flat in some direction. A polaron's mass is the conductivity mass times the factor that Feynman's whole solution gives for the ellipsoid that best fits its band.", "With so narrow a calculated gap, ε∞ and a light band's mass can be far off, and the polarons' values with them."]}, "run_times": {"this_property": ["r²SCAN DFPT Γ-point phonons, permittivity and Born charges with their ground state (4 atoms, 9×9×9 k-mesh, further k-points of its own for the field's response): 47 s on 4 vCPUs (Intel Xeon).", "r²SCAN single point with band energies, 2 runs (4 atoms, 432 k-points): 4 s (bands at 56 k-points) and 4 s (bands at 49 k-points) on 4 vCPUs (AMD EPYC).", "r²SCAN single point with band energies (4 atoms, 432 k-points, bands at 169 k-points): 8 s on 4 vCPUs (Intel Xeon).", "Together these used 4.2 vCPU-minutes."]}}